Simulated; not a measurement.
{"formula": "CoPtSbO6", "space_group": "P-31c", "property": "relaxed structure and formation energy", "method": {"name": "r²SCAN+U (U = 2.3 eV on Co)", "program": "dft", "known_error": "On oxides and halides with a U in our tests, it missed measured formation enthalpies by 0.03 eV per atom and volumes by 1% on average. Its competing phases and elements may have used any of our builds. Put on one zero, their energies agreed within 0.13 meV per atom in nine of ten, but about one magnetic run in fifty ended in another state."}, "notes": ["A learned potential took the relaxation's first steps, and DFT finished it. No distortion of lower symmetry was looked for, except any that an order of spins or orbitals brings, so the crystal may be unstable against one.", "The values with spin–orbit coupling rest on a further run, with no atom moved and the spins started along c. All the others leave it out.", "The hull is built from a list of measured and predicted phases of these elements, in the same method. Most of those were relaxed by a learned potential and then loosely by DFT, which in a few left the potential's cell as it was.", "The energies of the metals with a U, and of O₂, F₂ and Cl₂, each have a shift that is fitted to measured formation enthalpies.", "The states at the Fermi level are averaged over about 0.1 eV.", "r²SCAN+U can choose the wrong magnetic order, or give one to a crystal that really has none."], "caution": "Some of these results are doubtful; see the notes after them.", "structure": {"cell": {"a": 5.178, "c": 8.638}, "sites": [["Co", "2b", 0, 0, 0], ["Pt", "2c", "1/3", "2/3", 0.25], ["Sb", "2d", "2/3", "1/3", 0.25], ["O", "12i", 0.0011, 0.346, 0.1288]], "relaxed_in": "r²SCAN+U (U = 2.3 eV on Co)", "before_relaxation": {"source": "a calculated one from the Alexandria database", "space_group": "P-31c", "cell": {"a": 5.238, "c": 8.765}, "sites": [["Co", "2b", 0, 0, 0], ["Pt", "2c", "1/3", "2/3", 0.25], ["Sb", "2d", "2/3", "1/3", 0.25], ["O", "12i", 0.0015, 0.3461, 0.1285]]}}, "values": {"formation_energy_eV_per_atom": -1.134, "energy_above_hull_meV_per_atom": 94, "band_gap_eV": 0.0, "states_at_fermi_level_per_eV_per_atom": 0.34, "unenhanced_sommerfeld_coefficient_mJ_per_K2_per_mol_of_atoms": 0.8, "density_g_per_cm3": 7.81, "volume_Å3_per_atom": 11.14, "magnetic_order": "ferromagnetic", "kind_of_order_is_decided_in_this_method": true, "net_moment_μB_per_formula_unit": 4.0, "formation_energy_with_spin_orbit_eV_per_atom": -1.142, "band_gap_with_spin_orbit_eV": 0.0, "states_at_fermi_level_with_spin_orbit_per_eV_per_atom": 0.44, "dimensions_of_bonding": 3, "is_polar": false, "nearest_neighbours_Å": {"Pt–O": 1.99, "Sb–O": 2.0, "Co–O": 2.11}, "neighbours": {"Co": "6 O at 2.11 Å [CoO₆ octahedron, angles 85 to 95°]", "Pt": "6 O at 1.99 Å [PtO₆ octahedron, angles 83 to 95°]", "Sb": "6 O at 2.00 Å [SbO₆ octahedron, angles 83 to 95°]", "O": "1 Pt at 1.99 Å, 1 Sb at 2.00 Å and 1 Co at 2.11 Å"}, "shortest_distances_of_other_pairs_Å": {"Pt–Sb": 2.99, "Co–Pt": 3.69, "Co–Sb": 3.69}, "lowest_mixture_of_other_formulas": [{"formula": "CoSb2O6", "space_group": "P4_2/mnm", "share_of_atoms": 0.5, "formation_energy_eV_per_atom": -1.635, "structure_is_from": "the Materials Project"}, {"formula": "PtO2", "space_group": "Pnnm", "share_of_atoms": 0.333, "formation_energy_eV_per_atom": -0.724, "structure_is_from": "the Materials Project"}, {"formula": "Co3O4", "space_group": "Fd-3m", "share_of_atoms": 0.13, "formation_energy_eV_per_atom": -1.309, "structure_is_from": "the Materials Project"}, {"formula": "O2", "share_of_atoms": 0.037}], "energy_above_that_mixture_meV_per_atom": 94}, "notes_on_the_results": {"notes": ["Through its 6 O, Co shares corners with 6 Pt and 6 Sb. Through its 6 O, Pt shares edges with 3 Sb, and corners with 6 Co. Through its 6 O, Sb shares edges with 3 Pt, and corners with 6 Co.", "The formation energy is relative to Co's fitted energy, fcc Pt, rhombohedral Sb and O₂'s fitted energy.", "Another structure of this formula, one built by analogy with a form of PtCrSbO₆, in space group P4_2nm, lies 82 meV per atom below the crystal. That structure has a formation energy of −1.216 eV per atom and 10.8 Å³ per atom, and is listed with 18 atoms in its primitive cell. On its own mesh of k-points, that structure's gap is 0.8 eV in r²SCAN+U (a full calculation may find another magnetic order, and a gap that differs by about 1 eV).", "Occupations of the d shells' natural orbitals, out of 1 for each spin, with U = 2.3 eV on Co: Co, majority 1.00 × 3, 0.99 × 2 and minority 0.93 × 2, 0.12 × 2, 0.05.", "The electrons with a U may settle in several states, and this is the lowest that a search found in this cell.", "The crystal comes out as a metal with its U, which suits insulators: a U favours moments, and an order of charges or orbitals that would open a gap can be missed."]}, "run_times": {"relaxation_and_ground_state": ["The learned potential PET-OMat, first guess at the structure, which DFT may not use (18 atoms): 10 s on 4 vCPUs (Intel Xeon).", "r²SCAN+U single point, 8 runs (18 atoms): from 13 s (196 k-points, light settings) to 22 s (320 k-points) on 4 vCPUs (AMD EPYC), summing to 2.1 min.", "r²SCAN+U single point, 16 runs (spin-polarised): from 10 s (18 atoms, 196 k-points, light settings) to 73 s (36 atoms, 300 k-points) on 16 vCPUs (AMD EPYC), summing to 7.5 min.", "r²SCAN+U search for the lowest filling of the orbitals, 2 runs (18 atoms, 18 k-points, spin-polarised, light settings): 25 s to 2.3 min each on 4 vCPUs (AMD EPYC).", "r²SCAN+U relaxation, 5 runs: from 17 s (18 atoms, 245 k-points, 7 steps) to 2.1 min (36 atoms, 300 k-points, spin-polarised, 5 steps) on 16 vCPUs (AMD EPYC), summing to 4.6 min.", "r²SCAN+U single point with band energies, 3 runs (18 atoms, 432 k-points, spin-polarised): from 34 s (bands at 45 k-points) to 54 s (bands at 294 k-points) on 16 vCPUs (AMD EPYC), summing to 2.2 min.", "r²SCAN+U single point with density of states (18 atoms, 108 k-points, 864-point k-mesh for the density of states, spin-polarised): 22 s on 16 vCPUs (AMD EPYC).", "r²SCAN+U+SOC single point with density of states (18 atoms, 108 k-points, 864-point k-mesh for the density of states): 97 s on 16 vCPUs (AMD EPYC).", "Together these used 4.7 vCPU-hours."]}}